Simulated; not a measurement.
{"material": "Fm-3m Co₂MnAl(110) on Fm-3m Rh(110)", "family": "joints between two conductors", "design": {"substrate": "Rh", "film": "Co2MnAl", "fit": 1}, "method": "One abrupt interface between two stoichiometric slabs in vacuum, at 0 K, with the film strained to the substrate. Indices are on the axes of each space group's standard setting. Each crystal was relaxed beforehand in r²SCAN+rVV10 in VASP. The learned potential PET-MAD ranked its faces and endings, and with D3 chose the arrangement, and but for magnetic metals and some other magnets set the film's thinning and inner displacements and each slab's far face, which DFT holds as they are. r²SCAN+rVV10 in our DFT code (PAW, 480 eV, dipole correction) relaxed up to 6 Å on each side of the interface, and the same atoms of each slab alone, for up to three pairs of endings. The values are those of the pair with the highest work of separation less the cost of its two cuts, which is the potential's less what the bare slabs gain in DFT.", "check_against_measurements": {"summary": "The works were compared with published values for 30 pairs. The 6 pairs of solid elements, whose values rest on estimated surface energies, were 0.27 J/m² off (root mean square), but the 24 of a metal on a carbide, nitride or boride, mostly measured as liquid drops and then raised by 28% (the median by which the solid metals' calculated surface energies exceed their liquids' measured surface tensions), were 1.3 J/m² too high on average, and their differences hardly beat predicting none (1.15 against 1.26 J/m²). The work functions of 41 faces, nearly all of elements, were 0.31 eV off, and 0.11 eV too low on average. Works between other compounds, and the distance, are unchecked. About a fifth of the library was added after this comparison: most of its magnets, ordered alloys and semimetals, every crystal of over 24 atoms, and those with Pr, Nd or a noble gas.", "properties": {"work of separation": {"bar": "missed, with an error in a change of 1.18 J/m², against a bar of 0.45 and 1.44 for predicting no change", "least_change_taken_as_resolved": "1.45 J/m²"}, "contact potential": {"bar": "missed, with an error in a change of 0.41 eV, against a bar of 0.30 and 0.82 for predicting no change", "least_change_taken_as_resolved": "0.45 eV"}}}, "warnings": ["r²SCAN often makes a magnetic metal's moments too large, as it may Co₂MnAl's.", "Nothing tests how far the two crystals would react in time, or whether this interface could be grown. Other faces, endings or oxygen contents can give very different values."], "substrate": {"formula": "Rh", "space_group": "Fm-3m", "lattice_lengths_A": [3.795, 3.795, 3.795], "face": "(110)", "cells_in_the_ending": 1, "outer_planes_before_relaxing": "Rh, Rh at 1.3 Å, Rh at 2.7 Å", "bare_work_function_eV": 4.55}, "film": {"formula": "Co2MnAl", "space_group": "Fm-3m", "lattice_lengths_A": [5.646, 5.646, 5.646], "face": "(110)", "cells_in_the_ending": 1, "outer_planes_before_relaxing": "Co₂MnAl, Co₂MnAl at 2.0 Å", "on_the_relaxed_bare_face": "each element's outermost atom lies at a depth of 0.0 Å for Al, 0.1 Å for Co and 0.1 Å for Mn", "note": "The lattice lengths are the unstrained crystal's, and the bare levels the strained film's.", "bare_work_function_eV": 5.03}, "fit": "1 cell of Co₂MnAl(110) on 2 of Rh(110), with [1-10] along [001], in 20.4 Å² and 42 atoms; the film is strained by −5.0% and −5.0% in the plane and +5.4% along its normal", "values": {"work_of_separation_J_per_m2": 4.87, "shortest_distance_across_A": 2.51, "contact_potential_eV": 0.48}, "standard_errors": {}, "definitions": {"work_of_separation_J_per_m2": "The energy to part the interface into two relaxed slabs, with the film still strained.", "shortest_distance_across_A": "The shortest distance between an atom of the substrate and one of the film.", "contact_potential_eV": "The film's work function less the substrate's, on the bare faces that join."}, "search": ["the learned potential PET-MAD, with D3's dispersion, relaxed 32 placings, and has a work of separation of 4.89 J/m² for this one", "Co₂MnAl ends, before relaxing and in one cell of its face, in Co₂MnAl, Co₂MnAl at 2.0 Å", "the potential has no spin, and was given Ni in place of Co and Cr in place of Mn", "in the search, magnetic Co₂MnAl kept its bulk's structure throughout"], "other_endings": [], "bonding": "shortest distance across 2.51 Å (Mn–Rh, the film's atom first); contacts within 1.17 times their covalent radii and 0.7 Å of both atoms' shortest: Mn–Rh 9.8 per nm² at 2.51 Å, Al–Rh 9.8 per nm² at 2.51 Å, Co–Rh 19.6 per nm² at 2.56–2.59 Å", "magnetism": ["bulk Co₂MnAl is ferromagnetic, with 0.8 µB on Co and 2.9 µB on Mn and 4.1 µB for each formula unit, which came lowest from 10 collinear starts in VASP's r²SCAN before it was relaxed, by 54 meV for each magnetic atom; longer and non-collinear orders weren't tried, and the real crystal's may differ", "in our DFT code's spheres, which differ from VASP's, its magnetic atoms nearest the interface have 1.6 to 1.7 µB on Co and 2.9 µB on Mn, against 1.2 µB on Co and 3.1 µB on Mn at the bare face; inside the slab they have 0.9 µB on Co and 2.7 µB on Mn", "with spins started as in the bulk, the joined cell has 31.5 µB, and its parts 28.0"], "moments_of_the_structures_atoms_bohr_magnetons": [0.68, 0.42, 0.02, -0.04, -0.0, -0.05, -0.04, -0.01, 0.16, 0.68, 0.42, 0.02, -0.01, -0.0, -0.02, -0.05, -0.02, 0.13, 1.26, 1.26, 3.14, -0.09, 1.04, 1.04, 2.77, -0.09, 0.9, 0.9, 2.73, -0.08, 0.91, 0.91, 2.63, -0.08, 1.06, 1.06, 2.9, -0.08, 1.63, 1.71, 2.93, -0.07], "structure": {"cell_A": [[0.0, 3.794, 0.0], [-5.366, 0.0, 0.0], [0.0, 0.0, 38.4]], "symbols": "Rh Rh Rh Rh Rh Rh Rh Rh Rh Rh Rh Rh Rh Rh Rh Rh Rh Rh Co Co Mn Al Co Co Mn Al Co Co Mn Al Co Co Mn Al Co Co Mn Al Co Co Mn Al", "substrate_atoms": 18, "positions_from_the_learned_potential_A": [[-2.68, 3.79, 7.67], [-1.34, 1.9, 8.87], [-5.36, 0.0, 10.23], [-1.34, 1.9, 11.6], [-2.68, 0.0, 12.9], [-1.34, 1.9, 14.25], [-2.68, 0.0, 15.58], [-1.34, 1.9, 16.94], [-2.7, 0.0, 18.24], [-5.36, 3.79, 7.67], [-4.02, 1.9, 8.87], [-2.68, 0.0, 10.23], [-4.02, 1.9, 11.6], [0.0, 0.0, 12.9], [-4.02, 1.9, 14.24], [-5.36, 0.0, 15.58], [-4.03, 1.9, 16.92], [-5.36, 0.0, 18.24], [-2.69, 3.79, 30.73], [-0.0, 3.79, 30.73], [-1.34, 1.9, 30.73], [-4.03, 1.9, 30.73], [-0.0, 1.9, 28.63], [-2.69, 1.9, 28.63], [-4.03, 3.79, 28.63], [-1.34, 3.79, 28.63], [-2.69, 3.79, 26.52], [-0.0, 3.79, 26.52], [-1.34, 1.9, 26.52], [-4.03, 1.9, 26.52], [-0.0, 1.9, 24.42], [-2.69, 1.9, 24.42], [-4.03, 3.79, 24.42], [-1.34, 3.79, 24.42], [-2.69, 3.79, 22.31], [-0.0, 3.79, 22.31], [-1.34, 1.9, 22.31], [-4.03, 1.9, 22.31], [-0.0, 1.9, 20.21], [-2.69, 1.9, 20.21], [-4.03, 3.79, 20.21], [-1.34, 3.79, 20.21]], "relaxed_positions_A": [[-2.68, 3.79, 7.67], [-1.34, 1.9, 8.87], [-5.36, 0.0, 10.23], [-1.34, 1.9, 11.6], [-2.68, 0.0, 12.9], [-1.34, 1.9, 14.25], [-2.68, 0.0, 15.58], [-1.34, 1.9, 16.94], [-2.69, 0.0, 18.2], [-5.36, 3.79, 7.67], [-4.02, 1.9, 8.87], [-2.68, 0.0, 10.23], [-4.02, 1.9, 11.6], [0.0, 0.0, 12.9], [-4.02, 1.9, 14.25], [-5.37, 0.0, 15.58], [-4.03, 1.9, 16.93], [-5.36, 0.0, 18.2], [-2.69, 3.79, 30.57], [-0.0, 3.79, 30.57], [-1.35, 1.9, 30.57], [-4.03, 1.9, 30.57], [-0.0, 1.9, 28.46], [-2.69, 1.9, 28.46], [-4.03, 3.79, 28.46], [-1.35, 3.79, 28.46], [-2.69, 3.79, 26.36], [-0.0, 3.79, 26.36], [-1.35, 1.9, 26.36], [-4.03, 1.9, 26.36], [0.0, 1.9, 24.29], [-2.7, 1.9, 24.29], [-4.03, 3.79, 24.33], [-1.35, 3.79, 24.34], [-2.69, 3.79, 22.29], [-0.0, 3.79, 22.29], [-1.35, 1.9, 22.21], [-4.03, 1.9, 22.23], [-0.03, 1.9, 19.96], [-2.66, 1.9, 19.91], [-4.03, 3.79, 20.33], [-1.34, 3.79, 20.31]], "largest_force_eV_per_A": 0.059}, "run_times": ["structure search with the learned potential PET-MAD and D3 (42 atoms): 111 s on 16 vCPUs (AMD EPYC).", "r²SCAN+rVV10 relaxation of a slab in our DFT code, 3 runs (18 to 42 atoms): 24 to 509 s each on 16 vCPUs (AMD EPYC).", "r²SCAN+rVV10 single point of a slab in our DFT code, 3 runs (18 to 42 atoms): 10 to 332 s each on 16 vCPUs (AMD EPYC, Intel Xeon)."]}